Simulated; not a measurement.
{"fragment": "CHNH", "formula": "CH2N", "face": "Mo₃Si(110)", "about": "Part of a network of reactions for the thermal atomic layer deposition of Mo3Si on itself. The slab was cut from the crystal at rev-vdW-DF2's lattice (a = 4.891 Å), and is 6.7 Å thick, with its lowest 44% of atoms held and Si outermost. In rev-vdW-DF2 it had the lowest surface energy of 15 endings of 5 low-index faces that aren't polar, each in its smallest cell, at chemical potentials midway between those of the film's equilibria with its two neighbouring solids. In rev-vdW-DF2's tests of this slab with Cl, CO and an adatom, a finer k-mesh than the energies' moved an energy of adsorption by up to 0.008 eV (0.5%), a wider cell (where the site was the same) by 0.005 eV (0.3%), and more held layers by 0.05 eV (3.1%), where the percentages are of those energies' mean size.", "method": "Plane-wave PAW DFT. rev-vdW-DF2 made the structures and vibrations, from starts that learned potentials proposed, and r²SCAN+rVV10, optB88-vdW and RPBE are single points on those structures. optB88-vdW is close kin to rev-vdW-DF2, so their agreement shows little, and RPBE has no dispersion, so it binds large fragments too weakly. A star marks what is adsorbed. Each fragment is alone in its cell on a clean face, where a film that grows is crowded and rough. Energies are electronic, with no zero-point energy unless they say so. The slab is Mo48Si24, with its lowest 32 atoms held, in a cell of 1.35 nm² by 22.5 Å, with a dipole correction. Its k-mesh is 2×2 shifted for structures and 3×3 shifted for energies, which are extrapolated from a Gaussian smearing of 0.2 eV. Each energy had a search for lower electronic states. rev-vdW-DF2's also tested for a magnet, and the other methods have spin only where it found one. Free molecules and solids were relaxed in rev-vdW-DF2 too, in cells and meshes of their own, and each method has one cutoff for them and the slab. Atoms count as bonded within 1.22 times the sum of their covalent radii plus 0.1 Å, and hollows of different stacking aren't told apart. Wavenumbers are with the slab held still, so by the reduced mass the stretch of a bond to one of its atoms is too low, by up to about half where that atom is much the lighter.", "search": "The learned potential PET-MAD relaxed 40 starts, which were made by docking it at random sites. It then tried 16 changes to the lowest. Another learned potential relaxed 96 more starts. DFT relaxed 5 of the proposed structures.", "known_errors": ["Against 9 binding energies of H, O and small molecules on Ru, Rh and Ir, derived from measurements, the mean absolute error was 0.33 eV (29% of the mean size) in rev-vdW-DF2, 0.49 (43%) in r²SCAN+rVV10, 0.33 (29%) in optB88-vdW and 0.29 (25%) in RPBE. In rev-vdW-DF2, all of them were too strong. RPBE's error is mostly that of NH₃ and two alkanes, which it binds too weakly or not at all. In rev-vdW-DF2, 7 differences between them of over 0.2 eV (0.61 on average) were 25% off, and 100% had the right sign. So rev-vdW-DF2 missed our pass mark (0.2 eV and 25%, with differences under 50% off and 85% right in sign). Trends between faces are barely tested. No measured case had a halogen, a precursor or a large ligand, or was on Mo or a compound.", "A random 75 early fragments were searched again, about three times as hard and from another seed. In rev-vdW-DF2 that found a state over 0.1 eV lower (3% of a mean formation energy) in 6 of them, by at most 0.8 eV. The larger ones among them had had about 50 to 65 starts on PET-MAD, where later ones have 112."], "first_starts_that_became_something_else_on_PET-MAD": {"CNH* + H*": 1}, "formation_energy_eV": {"reaction": "CH4(g) + NH3(g) → CHNH* + 2.5 H2(g)", "rev-vdW-DF2": 1.25, "r²SCAN+rVV10": 1.49, "optB88-vdW": 1.26, "RPBE": 2.06, "range": "0.81 eV, 53% of their mean size (0.24 eV without RPBE)", "signs": "agree"}, "in_rev-vdW-DF2": {"bonded": "C to 1 Mo and 1 Si; N to 1 Mo and 1 Si", "bonds_to_the_slab_Å": {"C1–Si(s)": [2.05], "C1–Mo(s)": [2.13], "N3–Si(s)": [1.91], "N3–Mo(s)": [2.19]}, "own_bonds_Å": {"C1–H2": 1.1, "C1–N3": 1.46, "N3–H4": 1.03}, "bader_charge_e": -1.39, "bader_charges_e": {"C1": -0.46, "H2": 0.05, "N3": -1.36, "H4": 0.38}, "work_function_eV": {"clean": 4.7, "with_it": 4.34}, "d_band_centre_of_the_bonded_atoms_when_clean_eV": -0.28, "largest_move_of_a_slab_atom_Å": 0.16, "wavenumbers_cm-1": "239 283 408 461 537 668 712 925 1100 1256 2976 3341", "poses_and_their_eV_above_it_on_the_structures_mesh": [["C to 1 Mo and 1 Si; N to 1 Mo and 1 Si", 0.0], ["C to 2 Mo and 1 Si; N to 1 Mo and 1 Si", 0.02], ["C to 2 Mo and 1 Si; N to 1 Mo and 1 Si", 0.22], ["C to 1 Mo and 1 Si; N to 2 Mo", 0.29]], "structure_Å": "C1 0.00 0.00 1.18; H2 -0.15 -0.46 2.17; N3 0.69 1.29 1.20; H4 0.68 1.81 2.09; Mo(s) 0.59 -1.01 -0.60; Si(s) -1.72 -0.02 0.06; Mo(s) -0.14 2.19 -0.62; Si(s) 2.22 1.22 0.06"}, "run_times": ["a search for a fragment's poses with the learned potential PET-MAD (76 atoms): 128 s on 16 vCPUs (AMD EPYC).", "relaxations with a learned potential, and not DFT (76 atoms): 9 s on one shared H100.", "rev-vdW-DF2 relaxation of a slab, 6 runs (72 to 76 atoms): 31 to 321 s each on 16 vCPUs (AMD EPYC).", "rev-vdW-DF2 single point on a slab, with a search for lower electronic states, 4 runs (72 to 76 atoms): 19 to 270 s each on 16 vCPUs (AMD EPYC).", "r²SCAN+rVV10 single point on a slab, with a search for lower electronic states, 2 runs (72 to 76 atoms): 95 to 132 s each on 16 vCPUs (AMD EPYC).", "optB88-vdW single point on a slab, with a search for lower electronic states, 2 runs (72 to 76 atoms): 30 to 44 s each on 16 vCPUs (AMD EPYC).", "RPBE single point on a slab, with a search for lower electronic states, 2 runs (72 to 76 atoms): 39 to 76 s each on 16 vCPUs (AMD EPYC).", "rev-vdW-DF2 force constants of an adsorbate by finite differences in the DFT code (76 atoms): 327 s on 16 vCPUs (AMD EPYC)."]}